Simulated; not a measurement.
{"formula": "CeGd2TaO7", "space_group": "Cmcm", "property": "refractive index and optical absorption", "method": {"name": "r²SCAN+U by independent particles, moved to HSE06's gap, without excitons, local fields, phonons or spin–orbit coupling", "program": "dft", "known_error": "We have no test on magnets, and in our tests on 54 other crystals with direct gaps over 1.2 eV, it missed the refractive index measured below the gap by 3% on average."}, "notes": ["Spin–orbit coupling, which is left out, splits a partly filled f shell, and may change the gap and this spectrum markedly.", "The onsets share the error of HSE06's gap. We have no test on such magnets, and in our tests on 44 magnetic insulators of 3d metals HSE06 missed the measured gap by 0.7 eV on average.", "The remaining notes are on the crystal's structure and ground state.", "In our tests on UO₂, CeO₂ and CeF₃, the gap in r²SCAN+U was about 1 to 3 eV too narrow (against the measured gaps in Chen and Kaltsoyannis, J. Phys. Chem. C 126, 11426, 2022; Lukens et al., Chemical Science, 2023; and Itoh et al., Journal of Luminescence, 2009).", "With spin–orbit coupling a gap in r²SCAN+U is usually too narrow, so it needn't be nearer the real one than the gap without.", "r²SCAN+U can choose the wrong magnetic order, or give one to a crystal that really has none."], "caution": "The crystal's structure or ground state is in some doubt; see the notes after the results.", "values": {"refractive_index_at_long_wavelengths": 2.02, "electronic_permittivity": 4.07, "refractive_index_at_589_nm": 2.05, "refractive_index_at_589_nm_by_polarisation": {"along a": 2.08, "along b": 2.06, "along c": 2.03}, "birefringence_at_long_wavelengths": 0.039, "birefringence_at_589_nm": 0.047, "abbe_number": 38, "onset_of_direct_absorption_at_1_per_μm_eV": 3.45, "onset_above_band_gap_eV": 0.31, "onset_of_direct_absorption_at_10_per_μm_eV": 6.31, "direct_absorption_at_589_nm_per_μm": 0, "efficiency_of_an_ideal_solar_cell_0.5_μm_thick_by_direct_absorption_percent": 1.2}, "structure": {"cell": {"a": 7.586, "b": 10.665, "c": 7.619}, "sites": [["Ce", "4a", 0, 0, 0], ["Gd", "8g", 0.233, 0.2669, 0.25], ["Ta", "4b", 0, 0.5, 0], ["O", "4c", 0, 0.1407, 0.25], ["O", "4c", 0, 0.4397, 0.25], ["O", "4c", 0, 0.8662, 0.25], ["O", "16h", 0.1912, 0.3754, 0.5315]], "relaxed_in": "r²SCAN+U (U = 1 eV on Ce)", "starting_structure": "a guess, made by putting other elements into another crystal's structure, and relaxing or resizing it with learned potentials"}, "ground_state": {"method": "r²SCAN+U", "program": "dft", "energy_above_hull_meV_per_atom": 0, "magnetic_order": "antiferromagnetic", "kind_of_order_is_decided_in_this_method": false}, "notes_on_the_results": {"notes": ["Every transition is moved up by 1.60 eV, which makes the least direct gap 3.14 eV, as in HSE06. That is also its band gap.", "The transition across r²SCAN+U's least direct gap, at Γ, is forbidden or nearly so: its Kane energy 2|p|²/m is under 0.01 eV. No transition at that point up to 3.0 eV higher has a mean Kane energy of 1 eV.", "Direct absorption that is under 1 per μm, but can still matter in a thick piece, begins at the least direct gap of 3.14 eV.", "Some polarisation reaches 1 per μm at 3.41 eV, and each has done so by 5.16 eV. But they don't all reach it at once until 6.11 eV. By axis, it is first reached at 3.41 eV along a, 5.16 eV along b and 3.84 eV along c.", "Up to 10 eV, the mean ε₂, smoothed by 0.1 eV, has peaks of 0.21 at 3.9 eV and 5.1 at 7.3 eV.", "Sunlight (AM1.5G) offers 1.2 mA/cm² above the band gap of 3.14 eV, of which a film 500 nm thick on a mirror, with no reflection at its front, absorbs 0.5. With only the radiative loss of a perfect absorber with that gap, a film's efficiency would be 1.2%. That is as uncertain as the absorption near the edge.", "The shift exceeds the gap that it corrects, so the strength of the absorption near the edge is uncertain. Where that absorption is strong, the index is uncertain too, even at long wavelengths. In a magnet one shift for all transitions is crude, and those within an ion's own shell, which colour many such crystals, are missing. r²SCAN+U misplaces the f levels of Ce and Gd, so the transitions from or to them are unreliable.", "The remaining notes are on the crystal's structure and ground state.", "The magnetic order is undecided, since the lowest states are too close to rank with confidence."]}, "run_times": {"this_property": ["HSE06 single point with band energies (22 atoms, 36 k-points, bands at 5 k-points, spin-polarised): 23 min on 16 vCPUs (Intel Xeon).", "r²SCAN+U single point with independent-particle optics, 2 runs (22 atoms, 128 k-points, spin-polarised): 3.0 min (1 k-point for the optics, 114 empty bands) and 46 min (149 empty bands, k·p interpolation between the k-points) on 16 vCPUs (Intel Xeon).", "Together these used 19 vCPU-hours."]}}